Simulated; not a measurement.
{"formula": "CoAs3", "space_group": "Im-3", "property": "the elastic constants, and the bulk, shear and Young's moduli", "method": {"name": "small strains, starting from the crystal as relaxed in revPBE+D3", "program": "our DFT code", "run_in": "revPBE+D3", "as_run": ["Our DFT code strained the relaxed crystal, in revPBE+D3."], "in_general": "The cell is strained slightly along each independent direction, its atoms are relaxed, and the elastic constants are read from the stresses, in the ground state's own method and magnetic order. The moduli are Hill's means for a dense polycrystal at 0 K. They say how a perfect crystal gives at first, and nothing of when it yields or breaks. Our DFT code, VASP or ABINIT gives the forces and stresses, and our own scripts fit the constants to them. Outside our DFT code they also relax the atoms, and they correct VASP's stress for its cutoff."}, "notes": ["Our DFT code strained the relaxed crystal, in revPBE+D3."], "values": {"bulk_modulus_in_GPa": 130, "shear_modulus_in_GPa": 93, "Young's_modulus_in_GPa": 226}, "structure": {"cell": {"a": 8.122}, "sites": [["Co", "8c", 0.25, 0.25, 0.25], ["As", "24g", 0, 0.1515, 0.3413]], "relaxed_in": "revPBE+D3", "starting_structure": "a measured one from the Crystallography Open Database"}, "notes_on_the_results": {"notes": ["Elastic constants in GPa (atoms relaxed under strains of about 2%): C₁₁ = 276, C₁₂ = 57.3, C₄₄ = 83.7.", "A polycrystal, by Hill's mean: bulk modulus 130 GPa, shear modulus 93.1 GPa, Young's modulus 226 GPa, Poisson's ratio 0.21."]}, "run_times": {"this_calculation": ["Our DFT code, revPBE+D3 relaxation in a fixed cell for the elastic constants, 2 runs (16 atoms, 10×10×10 k-mesh, 5 steps): 2.7 to 3.8 min each on 16 vCPUs."]}}